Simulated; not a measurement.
{"formula": "Ce2BeS4", "space_group": "P2_1/m", "property": "effective masses", "method": {"name": "r²SCAN without spin–orbit coupling or phonons, as the bare bands' conductivity masses, averaged over each edge's carriers at 300 K", "program": "The DFT code and BoltzTraP2 26.3.1", "known_error": "We have no test on magnets or on bands as narrow as its holes', whose masses depend strongly on the functional, and whose real carriers often hop as small polarons."}, "notes": ["A carrier's mass is the harmonic mean over directions.", "The distance to the next band is the least at one k-point, among the states within 0.1 eV of the edge.", "The masses are averaged over magnetic domains.", "The moments are held in their order, which a real crystal may have lost at 300 K. Another order, even of nearly the same energy, can halve or double a heavy mass.", "Values are capped at 50 mₑ. A heavier mass is only rough, and the interpolation's noise can make it far too light.", "The remaining notes are on the crystal's structure and ground state.", "r²SCAN leaves the 4f electron of trivalent Ce at the Fermi level, which can make an insulator a metal. A partly filled 4f shell has several states in r²SCAN, and a calculation can end in one that is up to 0.1 eV per atom above the lowest.", "Beside the open 4f shell of trivalent Ce, Eu or Yb, the gap in r²SCAN usually opens at the 4f levels, and was 4 to 8 times too narrow in our tests on five oxides.", "r²SCAN can choose the wrong magnetic order, or give one to a crystal that really has none."], "caution": "Some of these results are doubtful; see the notes after them.", "structure": {"cell": {"a": 6.304, "b": 6.376, "c": 7.914, "beta": 108.41}, "sites": [["Ce", "2e", 0.2226, 0.25, 0.0523], ["Ce", "2e", 0.2656, 0.25, 0.5684], ["Be", "2e", 0.7716, 0.25, 0.1994], ["S", "2e", 0.5751, 0.25, 0.3739], ["S", "2e", 0.5938, 0.25, 0.9211], ["S", "4f", 0.0057, -0.0008, 0.7403]], "relaxed_in": "r²SCAN", "starting_structure": "a calculated one from the Alexandria database"}, "values": {"electron_mass_mₑ": 0.68, "electron_masses_by_direction_mₑ": {"at 6° from the normal to the ab plane": 0.61, "along b": 0.68, "at 6° from a": 0.78}, "electron_density_of_states_mass_mₑ": 0.65, "effective_density_of_conduction_states_at_300_K_per_cm3": 1.3e+19, "distance_to_the_next_conduction_band_of_its_spin_eV": 0.33, "hole_mass_mₑ": "over 50", "hole_masses_by_direction_mₑ": {"at 5° from c": 33, "at 5° from the normal to the bc plane": "over 50", "along b": "over 50"}, "hole_density_of_states_mass_mₑ": 18, "effective_density_of_valence_states_at_300_K_per_cm3": 2e+21, "distance_to_the_next_valence_band_of_its_spin_eV": 0.01}, "ground_state": {"method": "r²SCAN", "program": "dft", "energy_above_hull_meV_per_atom": 55, "magnetic_order": "antiferromagnetic"}, "notes_on_the_results": {"notes": ["Holes: 33.2 mₑ at 5° from c, 120 at 5° from the normal to the bc plane and 540 along b, with a harmonic mean of 74. Their density-of-states mass, with all bands and valleys, is 18.3 mₑ. At the edge's own wavevector, the next band of its spin lies 0.03 eV lower. Among the states within 0.1 eV of the edge, that vertical distance falls to about 0.01 eV.", "The gap of these bands, 0.33 eV, is well under HSE06's, 1.51, so their edges may be other states than the real ones, or have other shapes.", "The conduction band may be cerium's 4f, which r²SCAN misplaces.", "The magnetic cell is twice as large as the crystal's primitive cell. That folds the bands, so the next band can be the same one, brought from another wavevector.", "The remaining notes are on the crystal's structure and ground state.", "In its magnetic order, a distortion strains the crystal by up to 0.2% and shifts atoms by up to 0.02 Å, which is averaged out in the structure that is given."]}, "run_times": {"this_property": ["r²SCAN single point with band energies, 5 runs (28 atoms, 80 k-points, spin-polarised): from 2.4 min (bands at 193 k-points) to 6.1 min (bands at 320 k-points) on 16 vCPUs, summing to 20 min.", "BoltzTraP2, band interpolation and Boltzmann transport (28 atoms, 20 bands, 422 irreducible k-points): 6 s on 4 vCPUs (AMD EPYC).", "Together these used 5.4 vCPU-hours."]}}